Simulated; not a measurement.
{"formula": "In6S7", "space_group": "P2_1/m", "property": "relaxed structure and ground state", "method": {"name": "r²SCAN", "program": "ABINIT 10.8.3", "in_general": "The crystal is relaxed with density functional theory in ABINIT, a plane-wave PAW code, using r²SCAN, a meta-GGA functional, with spin. DFT starts from a learned potential's guess (PET-MAD or PET-OMat) where that lies near the starting structure, and from the starting structure too where the guess goes far. A few collinear magnetic orders are tried wherever a moment survives, and the relaxation keeps the starting symmetry unless such an order lowers it. All this is at 0 K, for perfectly ordered crystals, without zero-point energy, spin–orbit coupling, a Hubbard U or long-range dispersion forces. ABINIT's PAW files are the JTH set, which was made with PBE."}, "structure": {"cell": {"a": 9.174, "b": 3.908, "c": 17.39, "beta": 102.01}, "sites": [["In", "2e", 0.0241, 0.25, 0.1034], ["In", "2e", 0.0723, 0.25, 0.6246], ["In", "2e", 0.3271, 0.25, 0.9688], ["In", "2e", 0.4734, 0.25, 0.7771], ["In", "2e", 0.644, 0.25, 0.4529], ["In", "2e", 0.8176, 0.25, 0.6873], ["S", "2e", 0.1161, 0.25, 0.8487], ["S", "2e", 0.1675, 0.25, 0.4977], ["S", "2e", 0.2379, 0.25, 0.2287], ["S", "2e", 0.5369, 0.25, 0.0894], ["S", "2e", 0.5587, 0.25, 0.5898], ["S", "2e", 0.75, 0.25, 0.3234], ["S", "2e", 0.8312, 0.25, 0.9674]], "relaxed_in": "r²SCAN", "starting_structure": "a measured one from the Crystallography Open Database", "before_relaxation": {"space_group": "P2_1/m", "cell": {"a": 9.09, "b": 3.887, "c": 17.192, "beta": 101.95}, "sites": [["In", "2e", 0.0213, 0.25, 0.1044], ["In", "2e", 0.0662, 0.25, 0.6214], ["In", "2e", 0.3281, 0.25, 0.9682], ["In", "2e", 0.4704, 0.25, 0.7747], ["In", "2e", 0.6447, 0.25, 0.4535], ["In", "2e", 0.8181, 0.25, 0.6889], ["S", "2e", 0.1174, 0.25, 0.8461], ["S", "2e", 0.1654, 0.25, 0.4947], ["S", "2e", 0.2403, 0.25, 0.2283], ["S", "2e", 0.5359, 0.25, 0.0895], ["S", "2e", 0.5562, 0.25, 0.5906], ["S", "2e", 0.7563, 0.25, 0.3257], ["S", "2e", 0.8311, 0.25, 0.9675]]}}, "values": {"volume_Å3_per_atom": 23.46, "density_g_per_cm3": 4.97, "formation_energy_eV_per_atom": -0.709, "band_gap_eV": 0.45, "least_direct_gap_eV": 0.45, "magnetic_order": "none"}, "measured": ["Measured at an unlisted temperature: a = 9.090 Å, b = 3.887 Å, c = 17.192 Å and β = 101.95° (Hogg and Duffin, Acta Crystallographica 23, 111, 1967; COD 2310405). The relaxed volume is 2.6% larger. In the measured cell, the relaxed fractional coordinates put every atom within 0.07 Å of its measured place."], "notes_on_the_results": {"notes": ["Relaxed In₆S₇: space group P2_1/m, 26 atoms in the primitive cell, 23.46 Å³ per atom, 4.97 g/cm³", "Neighbours: In1, In3 and In5 have 6 S at 2.53 to 2.80 Å [InS₆ octahedron, uneven bonds, angles 84 to 99°]. In2 has 5 S (1 at 2.54, 2 at 2.58 and 2 at 3.35 Å) and 1 In at 2.78 Å [1 more S at 3.83 Å]. In4 has 7 S at 3.05 to 3.50 Å [1 more S at 3.74 Å]. In6 has 3 S (2 at 2.55 and 1 at 2.61 Å) and 1 In at 2.78 Å [InS₃, with angles of 96 and 100°]. S1 has 3 In (1 at 2.54 and 2 at 2.57 Å). S2 has 5 In (1 at 2.54, 2 at 2.63 and 2 at 3.35 Å). S3 has 5 In (2 at 2.55, 1 at 2.61 and 2 at 3.31 Å). S4 and S6 have 5 In (3 at 2.53 to 2.63 and 2 at 3.05 to 3.10 Å). S5 has 5 In (4 at 2.61 to 2.69 and 1 at 3.50 Å). S7 has 5 In (1 at 2.64, 2 at 2.79 and 2 at 2.80 Å).", "Formation energy: −0.709 eV per atom, from fcc In (space group Fm-3m) and orthorhombic S₈ (space group Fddd).", "Magnetism: no moments survive from a start with parallel spins.", "Band gap (r²SCAN): 0.45 eV, direct, at the zone-boundary point k = (0, 0, 0.5). Here k is in the reciprocal axes of the conventional cell."]}, "run_times": {"this_calculation": ["The learned potential PET-MAD, first guess at the structure, which DFT may not use (26 atoms): 12 s on 4 vCPUs (Intel Xeon).", "ABINIT, r²SCAN single point (26 atoms, 8 k-points, spin-polarised, light settings): 10 min on 16 vCPUs (Intel Xeon).", "The learned potential PET-OMat, finite-difference Hessian to precondition DFT's relaxation, 2 runs (26 atoms): 13 to 19 s each on 4 vCPUs (AMD EPYC).", "ABINIT, r²SCAN relaxation, 2 runs (26 atoms): 31 min (16 k-points, 4 steps) and 41 min (36 k-points, 3 steps) on 16 vCPUs (Intel Xeon).", "ABINIT, r²SCAN single point with band energies (26 atoms, 36 k-points, bands at 100 k-points): 24 min on 16 vCPUs (Intel Xeon).", "Together these used 28 vCPU-hours."]}}